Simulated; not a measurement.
{"step": "Zr(CH3NCH2)(N(CH3)2)3* → Zr(N(CH3)2)3* + CH3NCH2*", "face": "D0₂₃-ZrAl₃(110)", "about": "Part of a network of reactions for the thermal atomic layer deposition of ZrAl3 on itself. The slab was cut from the crystal at rev-vdW-DF2's lattice (a = 4.007, c = 17.296 Å), and is 8.6 Å thick, with its lowest 57% of atoms held and Al outermost. In rev-vdW-DF2 it had the lowest surface energy of 26 endings of 5 low-index faces that aren't polar, each in its smallest cell, at chemical potentials midway between those of the film's equilibria with its two neighbouring solids. In rev-vdW-DF2's tests of this slab with Cl, CO and an adatom, a finer k-mesh than the energies' moved an energy of adsorption by up to 0.03 eV (1.9%), a wider cell (where the site was the same) by 0.01 eV (0.7%), and more held layers by 0.05 eV (3.6%), where the percentages are of those energies' mean size. The film is taken to be this form of the crystal, though it may grow in another, or be amorphous.", "method": "Plane-wave PAW DFT in our DFT code. rev-vdW-DF2 made the structures and vibrations, from starts that learned potentials proposed, and r²SCAN+rVV10, optB88-vdW and RPBE are single points on those structures. optB88-vdW is close kin to rev-vdW-DF2, so their agreement shows little, and RPBE has no dispersion, so it binds large fragments too weakly. A star marks what is adsorbed. Each fragment is alone in its cell on a clean face, where a film that grows is crowded and rough. Energies are electronic, with no zero-point energy unless they say so. The slab is Al110Zr30, with its lowest 80 atoms held, in a cell of 2.45 nm² by 27.5 Å, with a dipole correction. Its k-mesh is 2×2 shifted for structures and 2×2 shifted for energies, which are extrapolated from a Gaussian smearing of 0.2 eV. Each energy had a search for lower electronic states. rev-vdW-DF2's also tested for a magnet, and the other methods have spin only where it found one. Wavenumbers are with the slab held still, so by the reduced mass the stretch of a bond to one of its atoms is too low, by up to about half where that atom is much the lighter. Reactants and products are each at their lowest found, and apart, from runs that aren't among those timed here. Atoms count as bonded within 1.22 times the sum of their covalent radii plus 0.1 Å, and hollows of different stacking aren't told apart.", "search": "The learned potential PET-MAD began 18 scans and 40 guesses with the bonds half made, and refined the lowest, which it also tried at 24 other places. Another learned potential climbed from 32 copies of the lowest tops. DFT tried 3 of the lowest paths, and a lower one may exist. Moves between sites and conformers are taken to be faster than the step. One calculator jumped between all these structures, which is the likely cause of any warning on its trajectory's energy.", "known_errors": ["Against 15 barriers of small molecules on Ru, Rh, Ir and NiAl, derived from measurements (three are those of functionals that match molecular beams, one of them RPBE), the mean absolute error was 0.41 eV (46% of the mean size) in rev-vdW-DF2, 0.50 (55%) in r²SCAN+rVV10, 0.35 (39%) in optB88-vdW and 0.16 (18%) in RPBE. On average rev-vdW-DF2 put the 7 from the gas 0.56 eV (77%) too low, the 5 splittings on the surface 0.29 eV (31%) too low and the 3 recombinations 0.28 eV (22%) too high. In rev-vdW-DF2, 29 differences between them of over 0.2 eV (0.87 on average) were 58% off, and 86% had the right sign. So rev-vdW-DF2 missed our pass mark (0.2 eV and 25%, with differences under 50% off and 85% right in sign). RPBE met it. Trends between faces are barely tested. No measured case had a halogen, a precursor or a large ligand, or was on Mo or a silicide.", "In all 26 whole reactions that were checked against tabulated enthalpies (of metal halides, carbonyls and RuO₄), all four methods put the way from the gaseous precursor to the film too far uphill, by a mean 1.6 to 1.9 eV a molecule (47% to 57% of the mean size). Their spread doesn't show this error, and how it's shared among the steps is unknown.", "A random 162 steps were searched again on PET-MAD alone, about three times as hard and from another seed. In rev-vdW-DF2 its top was over 0.1 eV lower (about 14% of a typical barrier) in 24, and that much higher in 11. Only 10 of the lower ones were converged saddles that lead to the products, and those were at most 0.5 eV lower.", "As a test of the program alone, VASP made r²SCAN+rVV10 single points on the same structures for 1099 steps of smaller fragments without spin. Its barriers differed from our DFT code's by a mean 0.004 eV (0.6% of their mean size), and by at most 0.03."], "outcome": "The top is a saddle that was converged on DFT's forces, with a negative curvature along its mode. DFT relaxations from its two sides gave the structures before and after it. Those could stop at 0.05 eV/Å, so either may be a shelf and no true minimum.", "top_above_the_reactants_eV": {"rev-vdW-DF2": 0.89, "r²SCAN+rVV10": 0.9, "optB88-vdW": 0.93, "RPBE": 1.01, "range": "0.12 eV, 13% of their mean size (0.04 eV without RPBE)"}, "reaction_energy_eV": {"rev-vdW-DF2": 0.1, "r²SCAN+rVV10": 0.17, "optB88-vdW": 0.16, "RPBE": 0.04, "range": "0.13 eV, 111% of their mean size (0.07 eV without RPBE)", "signs": "agree"}, "rates": {"about": "By transition-state theory, at kT/h over the highest in free energy of the top and the two sides, with no tunnelling, diffusion or count of equivalent paths. Where two fragments meet, a constant is per site, and is to be multiplied by both coverages. The adsorbate's atoms vibrate harmonically on a rigid slab, with imaginary modes and those under 50 cm⁻¹ raised to that, which understates the entropy of what is loosely bound.", "°C": [200, 300, 400], "forward": {"rev-vdW-DF2_zero_point_change_to_the_top_eV": -0.03, "rev-vdW-DF2_prefactor_over_the_top_at_300_°C_per_s": "2.2e+12", "log10_rate_constant_per_s": {"rev-vdW-DF2": [3.2, 4.8, 5.9], "r²SCAN+rVV10": [3.1, 4.7, 5.8], "optB88-vdW": [2.8, 4.5, 5.7], "RPBE": [1.9, 3.8, 5.0], "range": [1.3, 1.0, 0.9], "range_without_RPBE": [0.4, 0.3, 0.2]}}, "backward": {"rev-vdW-DF2_zero_point_change_to_the_top_eV": 0.0, "rev-vdW-DF2_prefactor_over_the_top_at_300_°C_per_s": "1.3e+12", "log10_rate_constant_per_s": {"rev-vdW-DF2": [3.7, 5.2, 6.2], "r²SCAN+rVV10": [4.4, 5.7, 6.7], "optB88-vdW": [4.0, 5.4, 6.4], "RPBE": [1.8, 3.6, 4.9], "range": [2.6, 2.1, 1.8], "range_without_RPBE": [0.7, 0.5, 0.5]}}}, "in_rev-vdW-DF2": {"apart": {"Zr(CH3NCH2)(N(CH3)2)3*": "Zr to 3 Al and 1 Zr; C to 1 Al; N to 1 Al (×3)", "Zr(N(CH3)2)3*": "Zr to 4 Al and 1 Zr; N to 1 Al (×2)", "CH3NCH2*": "C to 1 Al; N to 1 Al and 1 Zr"}, "along_the_path": {"before": {"eV_against_the_top_on_the_structures_mesh": -0.59, "parting_Zr1–N5_Å": 2.25, "bonded": "Zr to 4 Al and 1 Zr; C to 1 Al; N to 1 Al (×3)"}, "top": {"eV_against_the_top_on_the_structures_mesh": 0.0, "parting_Zr1–N5_Å": 3.15, "bonded": "Zr to 4 Al and 1 Zr; C to 1 Al; N to 1 Al (×3)"}, "after": {"eV_against_the_top_on_the_structures_mesh": -0.34, "parting_Zr1–N5_Å": 4.07, "bonded": "Zr to 4 Al and 1 Zr; C to 1 Al; N to 1 Al and 1 Zr; N to 1 Al (×2)"}}, "at_the_top": {"bonds_to_the_slab_Å": {"Zr1–Al(s)": [3.1, 3.12, 3.22, 3.3], "Zr1–Zr(s)": [3.3], "C2–Al(s)": [2.05], "N5–Al(s)": [1.88], "N14–Al(s)": [2.09], "N23–Al(s)": [2.0]}, "own_bonds_Å": {"C2–N5": 1.47, "N5–C6": 1.46, "Zr1–N14": 2.2, "C10–N14": 1.48, "Zr1–C15": 2.69, "N14–C15": 1.48, "Zr1–N23": 2.26, "C19–N23": 1.48, "N23–C24": 1.47, "Zr1–N32": 2.06, "C28–N32": 1.46, "N32–C33": 1.45}, "bader_charge_e": -1.65, "bader_charges_e": {"Zr1": 1.84, "C2": -0.36, "N5": -1.37, "C6": 0.32, "C10": 0.31, "N14": -1.33, "C15": 0.23, "C19": 0.3, "N23": -1.36, "C24": 0.29, "C28": 0.33, "N32": -1.14, "C33": 0.35}, "work_function_eV": {"clean": 4.21, "with_it": 3.52}, "d_band_centre_of_the_bonded_atoms_when_clean_eV": 1.24, "largest_move_of_a_slab_atom_Å": 0.21, "wavenumbers_cm-1": "78i 47 66 68 83 102 115 131 135 143 150 154 182 187 191 197 208 214 227 237 248 250 260 269 273 280 294 306 342 348 365 380 404 449 467 482 516 545 583 862 887 909 922 1021 1026 1039 1047 1054 1055 1066 1068 1080 1085 1091 1107 1108 1119 1135 1138 1187 1191 1196 1226 1367 1376 1378 1385 1387 1400 1404 1408 1410 1413 1415 1416 1418 1424 1429 1432 1437 1445 1449 1452 1461 1464 2787 2807 2813 2840 2850 2853 2863 2864 2885 2891 2894 2896 2918 2925 2943 2945 2953 2967 2970 2977 3019 3022 3039", "structure_Å": "Zr1 0.00 0.00 1.83; C2 -2.23 -1.99 1.91; H3 -3.19 -2.53 2.04; H4 -2.07 -1.48 2.89; N5 -1.14 -2.93 1.62; C6 -1.17 -4.13 2.45; H7 -2.09 -4.72 2.25; H8 -0.30 -4.77 2.24; H9 -1.18 -3.87 3.52; C10 -0.22 3.33 2.62; H11 0.68 3.76 2.17; H12 -0.03 3.14 3.69; H13 -1.01 4.09 2.53; N14 -0.63 2.11 1.90; C15 -1.98 1.74 2.35; H16 -2.27 0.70 2.05; H17 -2.76 2.36 1.86; H18 -2.09 1.82 3.44; C19 2.68 1.82 2.54; H20 3.79 1.83 2.50; H21 2.38 1.82 3.60; H22 2.34 2.75 2.06; N23 2.17 0.64 1.82; C24 2.92 -0.53 2.32; H25 2.86 -0.59 3.42; H26 2.54 -1.48 1.89; H27 3.99 -0.46 2.04; C28 0.16 0.15 4.77; H29 1.11 0.24 5.34; H30 -0.64 -0.13 5.49; H31 -0.09 1.15 4.38; N32 0.28 -0.83 3.70; C33 0.72 -2.11 4.21; H34 0.93 -2.81 3.40; H35 1.64 -2.00 4.82; H36 -0.04 -2.57 4.88; Zr(s) -0.23 -0.29 -1.45; Al(s) -2.57 -1.13 0.09; Al(s) -0.01 -2.73 0.13; Al(s) -0.37 2.39 -0.15; Al(s) 2.21 0.87 -0.16"}}, "notes": ["Whatever has over nine atoms other than H is in a wider cell than the rest. Each energy is taken against its own cell's clean slab."], "run_times": ["a search for a fragment's poses with the learned potential PET-MAD (176 atoms): 1,759 s on 16 vCPUs (AMD EPYC).", "a search for a step's saddles with the learned potential PET-MAD (176 atoms): 2,263 s on 16 vCPUs (Intel Xeon).", "rev-vdW-DF2 search for a saddle and its ends in our DFT code, with the learned potential PET-MAD choosing the steps, 2 runs (176 atoms): 1,812 to 1,971 s each on 16 vCPUs (AMD EPYC, Intel Xeon).", "rev-vdW-DF2 relaxation of a slab in our DFT code (140 atoms): 65 s on 16 vCPUs (AMD EPYC).", "rev-vdW-DF2 single point on a slab in our DFT code, with a search for lower electronic states, 3 runs (140 to 176 atoms): 54 to 753 s each on 16 vCPUs (AMD EPYC, Intel Xeon).", "r²SCAN+rVV10 single point on a slab in our DFT code, with a search for lower electronic states, 2 runs (140 to 176 atoms): 204 to 318 s each on 16 vCPUs (AMD EPYC, Intel Xeon).", "optB88-vdW single point on a slab in our DFT code, with a search for lower electronic states, 2 runs (140 to 176 atoms): 87 to 97 s each on 16 vCPUs (AMD EPYC, Intel Xeon).", "RPBE single point on a slab in our DFT code, with a search for lower electronic states, 2 runs (140 to 176 atoms): 33 to 85 s each on 16 vCPUs (AMD EPYC, Intel Xeon).", "searches for saddles and their ends with a learned potential, and not DFT (176 atoms): 26 s on one shared H100.", "rev-vdW-DF2 force constants of an adsorbate by finite differences in our DFT code, 6 runs (176 atoms): 1,288 to 2,481 s each on 16 vCPUs (AMD EPYC, Intel Xeon)."]}